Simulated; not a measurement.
{"formula": "CaFeV(P2O7)2", "space_group": "P1", "property": "refractive index and optical absorption", "method": {"name": "r²SCAN+U by independent particles, moved to HSE06's gap, without excitons, local fields, phonons or spin–orbit coupling", "program": "dft", "known_error": "We have no test on magnets, and in our tests on 54 other crystals with direct gaps over 1.2 eV, it missed the refractive index measured below the gap by 3% on average."}, "notes": ["In a magnet one shift for all transitions is crude, and those within an ion's own shell, which colour many such crystals, are missing.", "The onsets share the error of HSE06's gap. In our tests on 44 magnetic insulators of 3d metals, HSE06 missed the measured gap, mostly an edge of absorption, by 0.7 eV on average, and was usually too wide.", "Coordinates of k are in the reciprocal axes of the conventional cell.", "The remaining notes are on the crystal's structure and ground state.", "In our tests on oxides, the gap in r²SCAN with a U missed measured ones by 0.5 eV on average, and was about as often too wide as too narrow.", "r²SCAN+U can choose the wrong magnetic order, or give one to a crystal that really has none."], "caution": "The crystal's structure or ground state is in some doubt; see the notes after the results.", "values": {"refractive_index_at_long_wavelengths": 1.68, "electronic_permittivity": 2.82, "refractive_index_at_589_nm": 1.71, "refractive_index_at_589_nm_by_polarisation": {"nearly perpendicular to the ac plane": 1.69, "at 23° from c": 1.71, "at 22° from a": 1.74}, "birefringence_at_long_wavelengths": 0.043, "birefringence_at_589_nm": 0.051, "abbe_number": 21, "onset_of_direct_absorption_at_1_per_μm_eV": 2.83, "onset_above_band_gap_eV": 0.05, "onset_of_direct_absorption_at_10_per_μm_eV": 4.61, "direct_absorption_at_589_nm_per_μm": 0, "efficiency_of_an_ideal_solar_cell_0.5_μm_thick_by_direct_absorption_percent": 4.5}, "structure": {"cell": {"a": 4.924, "b": 7.002, "c": 8.251, "alpha": 89.84, "beta": 89.7, "gamma": 73.68}, "sites": [["Ca", "1a", -0.0051, -0.0014, 0.0004], ["Fe", "1a", 0.5156, 0.1102, 0.6056], ["V", "1a", 0.094, 0.5499, 0.1203], ["P", "1a", 0.0704, 0.9443, 0.3836], ["P", "1a", 0.5534, 0.7282, 0.8765], ["P", "1a", 0.6793, 0.3434, 0.3068], ["P", "1a", 0.9249, 0.3447, 0.789], ["O", "1a", 0.0269, 0.336, 0.9653], ["O", "1a", 0.1428, 0.7835, 0.2549], ["O", "1a", 0.1566, 0.3104, 0.6658], ["O", "1a", 0.3041, 0.6691, 0.9472], ["O", "1a", 0.3299, 0.0016, 0.4351], ["O", "1a", 0.4461, 0.3614, 0.1821], ["O", "1a", 0.4381, 0.9235, 0.7871], ["O", "1a", 0.5876, 0.3324, 0.4792], ["O", "1a", 0.7213, 0.5634, 0.7537], ["O", "1a", 0.751, 0.1939, 0.7853], ["O", "1a", 0.7618, 0.7522, 0.0077], ["O", "1a", 0.8477, 0.4923, 0.2819], ["O", "1a", 0.8775, 0.9244, 0.5207], ["O", "1a", 0.892, 0.1269, 0.2634]], "relaxed_in": "r²SCAN+U (U = 2.5 eV on Fe and 1 eV on V)", "starting_structure": "a calculated one from the Alexandria database"}, "ground_state": {"method": "r²SCAN+U", "program": "dft", "energy_above_hull_meV_per_atom": 34, "magnetic_order": "ferrimagnetic", "kind_of_order_is_decided_in_this_method": false}, "notes_on_the_results": {"notes": ["Every transition is moved up by 1.25 eV, which makes the least direct gap 2.80 eV, as in HSE06. The band gap in HSE06 is 2.78 eV, and without phonons nothing is absorbed between the two.", "The transition across r²SCAN+U's least direct gap, at a point near k = (0.45, −0.22, 0.25), is weak: its Kane energy 2|p|²/m is 0.01 eV, as a mean over polarisations. No transition at that point up to 3.0 eV higher has a mean Kane energy of 1 eV.", "Some polarisation reaches 1 per μm at 2.80 eV, and at 2.91 eV all of them do, a spread of 0.11 eV. The first polarisation lies at 38° from c and the last at 31° from b, 87° apart. In between, the strongest absorption falls back to 1.9 per μm, at 2.89 eV.", "Up to 10 eV, the mean ε₂, smoothed by 0.1 eV, has peaks of 0.33 at 3.1 eV, 0.99 at 4.8 eV and 1.1 at 6.2 eV.", "Sunlight (AM1.5G) offers 3.2 mA/cm² above the band gap of 2.78 eV, of which a film 500 nm thick on a mirror, with no reflection at its front, absorbs 2.0. With only the radiative loss of a perfect absorber with that gap, a film's efficiency would be 4.5%.", "The remaining notes are on the crystal's structure and ground state.", "Another structure of this formula, one from the Materials Project in space group P1 too but with its atoms arranged differently, lies 15 meV per atom below the crystal.", "The magnetic order is undecided, since the lowest states are too close to rank with confidence."]}, "run_times": {"this_property": ["HSE06 single point with band energies (21 atoms, 32 k-points, bands at 7 k-points, spin-polarised): 1.9 min on 16 vCPUs (AMD EPYC).", "r²SCAN+U single point with independent-particle optics (21 atoms, 180 k-points, 45-point k-mesh for the optics, 149 bands, k·p interpolation between the k-points, spin-polarised): 95 s on 16 vCPUs (AMD EPYC).", "r²SCAN+U single point with independent-particle optics (21 atoms, 180 k-points, 1 k-point for the optics, 45 empty bands, spin-polarised): 3.2 min on 16 vCPUs (AMD EPYC).", "Together these used 1.8 vCPU-hours."]}}